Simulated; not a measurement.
{"formula": "MnNiRh2", "space_group": "I-4m2", "property": "orbital make-up of the electronic states", "method": {"name": "r²SCAN, with Löwdin's projections of the states", "program": "our DFT code", "known_error": "In our tests on 61 crystals, our DFT code and VASP agreed within 0.05 eV on a centre and 1 point on a share nine times in ten, but another choice of orbitals often changes a share by 10 to 60% of itself, and typically moves a centre by 0.1 eV, or by 0.3 for an early metal's d and 0.7 for a metal's p."}, "notes": ["Our DFT code projects the states on free atoms' orbitals, made orthogonal by Löwdin's method, and our own script averages over energy, so counts and shares are approximate.", "A shell's centre is the mean energy of the middle 80% of its filled states, over all its element's atoms, and its marks are the means around their 10% and 90% points. Its count includes its share of the bonds, so a formally empty shell has one too.", "Energies are from the Fermi level, and states are counted down to −12 eV. A shell may have gaps between its marks, so its centre is a mean and needn't be a level. Weight in a distant band can pull a mark far out, and the centre too.", "Densities of states are of both spins, and are converged to about 5%, except beside narrow peaks and in dips. Those at the Fermi level are averaged over about 0.1 eV, so beside a steep edge they take in its tail.", "The rest of the states lies in shells that aren't named, such as most elements' outer s, or in no orbital, as between the atoms. Most metals' empty p shells aren't projected on, so their neighbours' counts and shares take in part of that weight.", "The remaining notes are on the crystal's structure and ground state.", "r²SCAN can give a metal moments that are too large, or that the real one lacks, and can choose the wrong order."], "values": {"filled_shells": {"Mn 3d": {"electrons_per_atom": 5.5, "centre_eV": -2.91, "lower_mark_eV": -4.9, "upper_mark_eV": -0.9}, "Ni 3d": {"electrons_per_atom": 8.8, "centre_eV": -1.82, "lower_mark_eV": -3.8, "upper_mark_eV": -0.6}, "Rh 4d": {"electrons_per_atom": 8.3, "centre_eV": -2.94, "lower_mark_eV": -5.1, "upper_mark_eV": -0.6}}, "states_at_the_fermi_level_per_eV_per_atom": 0.96, "mean_states_per_eV_per_atom_in_ranges_from_the_fermi_level": {"−1.5 to 0 eV": 1.58, "−0.3 to 0 eV": 1.23, "0 to 0.3 eV": 1.04, "0 to 1.5 eV": 0.64}, "shares_at_the_fermi_level_percent": {"Rh 4d": 56, "Ni 3d": 26, "Mn 3d": 10, "the rest": 8}, "states_at_the_fermi_level_per_eV_per_atom_of_its_element": {"Mn 3d": 0.39, "Ni 3d": 0.99, "Rh 4d": 1.08}}, "structure": {"cell": {"a": 3.685, "c": 7.635}, "sites": [["Mn", "2a", 0, 0, 0], ["Ni", "2c", 0, 0.5, 0.25], ["Rh", "2b", 0, 0, 0.5], ["Rh", "2d", 0, 0.5, 0.75]], "relaxed_in": "r²SCAN", "starting_structure": "a calculated one from the Alexandria database"}, "ground_state": {"method": "r²SCAN", "program": "our DFT code", "energy_above_hull_meV_per_atom": 46, "magnetic_order": "antiferromagnetic"}, "notes_on_the_results": {"notes": ["Within 1.5 eV of the Fermi level the density of states, per eV and atom and averaged over about 0.1 eV, is highest (2.21) at −1.25 eV. Within 1.5 eV of the Fermi level it is lowest (0.22) at +1.30 eV."]}, "run_times": {"this_property": ["Our DFT code, r²SCAN single point with density of states (8 atoms, 500 k-points, 2,916-point k-mesh for the density of states, spin-polarised): 97 s on 16 vCPUs (Intel Xeon)."]}}